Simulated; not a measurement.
{"formula": "SrCaMnGaO5", "space_group": "C2", "property": "magnetic ordering temperature, exchange couplings and magnons", "method": {"name": "r²SCAN+U (U = 1.7 eV on Mn) fit to collinear orders' energies, with a classical Monte Carlo", "program": "The DFT code and UppASD 6.0.2", "known_error": "On oxides and fluorides with a U it was mostly too low, and came within a quarter of the measured ordering temperature for 7 of 9 in our first test but only 1 of 11 in a second, where it gave 0.1 to 2 times the measured one, and it was far too high for a ferromagnetic iodide."}, "notes": ["The couplings are from the energies of collinear orders, with the relaxed crystal held. 19 runs were made, in cells of up to 36 atoms. The k-meshes have 18 to 36 points.", "The Curie–Weiss temperature is much rougher than an ordering temperature, and can have the wrong sign where couplings compete.", "A coupling's neighbours are the number of such pairs that an atom of its first site has, on average.", "With the same couplings, quantum spins S would have mean-field and Curie–Weiss temperatures (S + 1)/S times as large as these classical ones.", "With a U the couplings and magnons may still be too strong. Classical spins order too low, which can hide that in the temperature.", "An element's sites are numbered as they come in the structure.", "The remaining notes are on the crystal's structure and ground state.", "In our tests on oxides, the gap in r²SCAN with a U missed measured ones by 0.5 eV on average, and was about as often too wide as too narrow.", "r²SCAN+U can choose the wrong magnetic order, or give one to a crystal that really has none."], "caution": "Some of these results are doubtful; see the notes after them.", "structure": {"cell": {"a": 16.668, "b": 5.318, "c": 5.486, "beta": 108.98}, "sites": [["Sr", "4c", 0.1153, 0, 0.0989], ["Ca", "4c", 0.1075, 0.5091, 0.6303], ["Mn", "2a", 0, 0.497, 0], ["Mn", "2b", 0, 0.9973, 0.5], ["Ga", "4c", 0.2498, 0.0369, 0.6825], ["O", "4c", 0.0076, 0.2517, 0.2631], ["O", "4c", 0.0076, 0.7443, 0.258], ["O", "4c", 0.1441, 0.9514, 0.6841], ["O", "4c", 0.1464, 0.4844, 0.076], ["O", "4c", 0.2398, 0.3871, 0.6173]], "relaxed_in": "r²SCAN+U (U = 1.7 eV on Mn)", "starting_structure": "a calculated one from the Materials Project"}, "values": {"curie_temperature_K": 36, "mean_field_temperature_K": 88, "curie_weiss_temperature_K": -88, "model_keeps_the_order": true, "magnon_bandwidth_meV": 11, "mean_spins_with_what_they_induce_μB": {"Mn1": 4.0, "Mn2": 4.0}, "chief_couplings": [{"pair": "Mn1–Mn2", "distance_Å": 3.82, "neighbours": 2, "spins": "opposed", "J_meV": -6.79}, {"pair": "Mn1–Mn2", "distance_Å": 3.82, "neighbours": 2, "spins": "opposed", "J_meV": -4.52}]}, "ground_state": {"method": "r²SCAN+U", "program": "dft", "energy_above_hull_meV_per_atom": 0, "magnetic_order": "ferrimagnetic"}, "notes_on_the_results": {"notes": ["They are fitted to E = −Σ J e·e over pairs of unit vectors, so a positive J favours parallel spins. There are 8 couplings, out to 7.9 Å, which take in those of longer bonds. Of the couplings, 6 are too small to tell from none, and taken as none. The fit has no separate term for one bond within that reach. The fit misses the energies by 1.3 meV per spin, where those energies span 25 meV per spin. So large a misfit could hide weak couplings that matter, so the results are rough.", "All of one atom's couplings add up to: Mn1 +22.6, Mn2 +22.6 meV. In such a sum each counts as positive where it favours this order. In the model, parallel spins lie 23 meV per spin above this order, with the structure held.", "In the model this order is stable against every small turn, so no spiral, canting or other order lies lower.", "In one direction its order has next to no stiffness, since its layers or chains are hardly coupled or since couplings cancel, and a lone layer or chain of such spins never quite orders. So the Monte Carlo's figure is only an estimate: the temperature at which the order spreads across the finite sample that was simulated, or across one of its layers. Whether and where the real crystal orders would depend on its anisotropy and on quantum fluctuations, which are left out.", "The magnons are from linear spin-wave theory without anisotropy, and long waves travel at 4.7 km/s in the fastest direction. The long waves' speed in the slowest direction couldn't be settled.", "The remaining notes are on the crystal's structure and ground state.", "Its opposed Mn moments are equal, as in an antiferromagnet, and it counts as ferrimagnetic only because no symmetry relates their sites.", "Against the structure on which the magnetic orders were first compared, the lowest one's relaxation strains the crystal by up to 2.4% and shifts atoms by up to 0.05 Å."]}, "run_times": {"this_property": ["r²SCAN+U single point, 2 runs (18 atoms, 36 k-points, spin-polarised): 27 to 40 s each on 4 vCPUs (AMD EPYC).", "r²SCAN+U single point, 17 runs (36 atoms, spin-polarised): from 16 s (18 k-points) to 47 s (3×3×3 k-mesh) on 16 vCPUs (AMD EPYC), summing to 8.2 min.", "UppASD, classical Heisenberg Monte Carlo temperature scan with the model's ground state and spin waves (2 spins and 4 couplings per cell, supercells of some thousands of spins): 35 s on 16 vCPUs (Intel Xeon).", "Together these used 2.4 vCPU-hours."]}}